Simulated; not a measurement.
{"formula": "GdAu", "space_group": "Cmcm", "property": "magnetic moments under pressure", "method": {"name": "r²SCAN, from cells of slightly less and more volume with the shape and atoms relaxed, at 0 K", "program": "dft", "known_error": "In our tests of r²SCAN on three strongly magnetic metals, the net moment's fall with pressure was within 12% of the measured one in two of them, but three times too small in YFe₂, and in 29 crystals whose d ln m/d ln V was 1 or more, another meta-GGA found no magnetic order in half, and typically differed by a factor of two in the rest."}, "notes": ["The values leave out spin–orbit coupling.", "The remaining notes are on the crystal's structure and ground state.", "r²SCAN can choose the wrong magnetic order in a metal."], "values": {"log_moment_slope_with_log_volume": 0.04, "hydrostatic_bulk_modulus_GPa": 83.8}, "structure": {"cell": {"a": 3.795, "b": 11.088, "c": 4.653}, "sites": [["Gd", "4c", 0, 0.1381, 0.25], ["Au", "4c", 0, 0.4113, 0.25]], "relaxed_in": "r²SCAN", "starting_structure": "a calculated one from the Open Quantum Materials Database"}, "ground_state": {"method": "r²SCAN", "program": "dft", "energy_above_hull_meV_per_atom": 0, "magnetic_order": "antiferromagnetic"}, "notes_on_the_results": {"notes": ["With 2% less and more volume (steps of 0.02 in ln V), and the shape and atoms relaxed, in the same magnetic order, the pressure changes by +1.75 and −1.60 GPa, which is a bulk modulus of 83.8 GPa. Each 1% of volume changes a by 0.51%, b by 0.27% and c by 0.22%.", "The integral of the spin density's size, which is 3.72 μB per atom, changes by −0.09% when squeezed and by +0.09% when stretched, so d ln m/d ln V is 0.04."]}, "run_times": {"this_property": ["r²SCAN relaxation in a fixed cell, 6 runs (4 atoms, 2,160 k-points, spin-polarised): from 34 s (1 step) to 63 s (3 steps) on 16 vCPUs (AMD EPYC), summing to 4.8 min."]}}